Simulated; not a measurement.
{"formula": "Cu5Au2Ge", "space_group": "I4/mmm", "property": "optical response and colour of a metal", "method": {"name": "r²SCAN", "program": "dft", "known_error": "In our tests on 21 metals, its reflectance near 633 nm missed the measured one by 4 percentage points in the median, but by 19 to 28 in copper, TiN and AuAl₂, and in an earlier test by 38 in VN."}, "notes": ["The spectrum is that of independent particles, without local fields or spin–orbit coupling. The free electrons' damping isn't calculated, but taken as 0.1 eV. The transitions between bands are smeared by 0.1 eV, and their lifetimes, which would smooth peaks and dips, are left out.", "A reflectance is a flat surface's at normal incidence, and the colour is that of its mirror reflection in daylight. They and ε are means over polarisations. The film is free-standing and has that mean ε, and the sunlight is AM1.5G. The sphere is far smaller than the wavelength, and a value for a range is a mean over photon energy.", "r²SCAN puts the filled d bands of Cu and Au too high, so any transitions from them begin too low, in a true metal by some tenths of an eV.", "The lowest plasmon is taken as the first energy at which ε₁ rises through zero with an ε₂ under 2, or under 5 if that zero is sharp. The strongest peak of energy loss can lie far higher. Over 8 eV ε₁ often grazes zero, so the plasmon can be many eV wide, and another zero could have counted. Its energy hasn't been tested against measurement."], "values": {"unscreened_plasma_energy_of_free_electrons_eV": 7.37, "least_unscreened_plasma_energy_over_polarisations_eV": 7.03, "polarisation_of_plasmon_and_onset": "none, as they are those of the mean ε", "lowest_plasmon_eV": 12.86, "interband_onset_eV": null, "reflectance_percent": {"450 nm": 54, "550 nm": 62, "633 nm": 70, "650 nm": 71}, "permittivity_at_633_nm": {"ε1": -12, "ε2": 12}, "interband_ε2": {"0.5 eV": 69, "0.75 eV": 40, "1 eV": 22, "1.25 eV": 15, "1.5 eV": 19, "2 eV": 11, "3 eV": 9.2, "5 eV": 5.9}, "plasmonic_quality_−ε1/ε2_at_633_nm": 0.97, "colour_CIELAB": {"L*": 83, "a*": 3, "b*": 8, "C*": 9}, "sunlight_absorbed_by_an_opaque_piece_percent": 27, "daylight_through_a_10_nm_film_percent": 34, "width_of_hyperbolic_range_eV": 0.0, "absorption_of_a_small_sphere_in_water_um2_per_um3": {"400 to 700 nm": 23, "700 to 1350 nm": 3.3}, "mean_interband_ε2_from_800_to_2500_nm": 30}, "structure": {"cell": {"a": 4.121, "c": 12.691}, "sites": [["Cu", "2a", 0, 0, 0], ["Cu", "8g", 0, 0.5, 0.1122], ["Au", "4e", 0, 0, 0.2458], ["Ge", "2b", 0, 0, 0.5]], "relaxed_in": "r²SCAN", "starting_structure": "a calculated one from the Alexandria database"}, "ground_state": {"method": "r²SCAN", "program": "dft", "energy_above_hull_meV_per_atom": 39, "magnetic_order": "none"}, "notes_on_the_results": {"notes": ["The free electrons' plasma energy is 7.37 eV (7.5 across c and 7.0 along c). With the transitions between bands, the lowest plasmon lies at 12.86 eV, where the mean ε₁ rises through zero and ε₂, with the free electrons' part, is 1.6.", "The mean ε₂ of the transitions between bands is already over 1 at 0.3 eV, the lowest energy that is looked at, so no onset is given. A clear window, in which it stays under 1 just above the plasmon, is looked for only where the plasmon lies under 5 eV.", "At 633 nm, depending on the polarisation, it reflects 68% across c and 73% along c, a contrast of 5 points.", "The absorption of a small sphere of it in water has no strong, clear peak between 0.5 and 5 eV, but rises to 76 μm² per μm³ by 5 eV. The sphere's plasmon needs ε₁ near −3.5 and a small ε₂."]}, "run_times": {"this_property": ["r²SCAN single point with independent-particle optics (8 atoms, 576 k-points, 111 bands, k·p interpolation between the k-points): 69 s on 4 vCPUs (AMD EPYC)."]}}